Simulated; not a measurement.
{"formula": "CdSb", "space_group": "Pbca", "property": "relaxed structure and ground state", "method": {"name": "PBEsol", "program": "dft", "in_general": "The crystal is relaxed with density functional theory in a plane-wave PAW code, using PBEsol, a GGA functional, with spin. DFT starts from a learned potential's guess (PET-MAD or PET-OMat) where that lies near the starting structure, and from the starting structure too where the guess goes far. A few collinear magnetic orders are tried wherever a moment survives, and the relaxation keeps the starting symmetry unless such an order lowers it. All this is at 0 K, for perfectly ordered crystals, without zero-point energy, spin–orbit coupling, a Hubbard U or long-range dispersion forces."}, "values": {"volume_Å3_per_atom": 28.39, "density_g_per_cm3": 6.85, "formation_energy_eV_per_atom": -0.012, "band_gap_eV": 0.0, "magnetic_order": "none"}, "structure": {"cell": {"a": 6.439, "b": 8.256, "c": 8.544}, "sites": [["Cd", "8c", 0.0452, 0.1197, 0.1324], ["Sb", "8c", 0.14, 0.5745, 0.8951]], "relaxed_in": "PBEsol", "starting_structure": "a measured one from the Crystallography Open Database", "before_relaxation": {"space_group": "Pbca", "cell": {"a": 6.471, "b": 8.253, "c": 8.526}, "sites": [["Cd", "8c", 0.044, 0.119, 0.128], ["Sb", "8c", 0.136, 0.572, 0.892]]}}, "measured": ["Measured at an unlisted temperature: a = 6.471 Å, b = 8.253 Å and c = 8.526 Å (Wyckoff, Crystal Structures, volume 1, 1963; COD 9008881). The relaxed volume is 0.2% smaller. In the measured cell, the relaxed fractional coordinates put every atom within 0.05 Å of its measured place."], "notes_on_the_results": {"notes": ["Relaxed CdSb: space group Pbca, 16 atoms in the primitive cell, 28.39 Å³ per atom, 6.85 g/cm³", "Neighbours: Cd has 4 Sb at 2.80 to 3.07 Å and 1 Cd at 3.06 Å. Sb has 4 Cd at 2.80 to 3.07 Å and 1 Sb at 2.82 Å.", "Formation energy: −0.012 eV per atom, from hcp Cd (space group P6_3/mmc) and rhombohedral Sb (space group R-3m).", "Magnetism: no moments survive from a start with parallel spins.", "Band gap (PBEsol): none, or under 0.05 eV, as the valence and conduction bands touch or nearly do. They are at most 0.01 eV apart, and the search goes no further. The density of states at the Fermi level, averaged over about 0.1 eV, is under 0.02 per eV per atom."]}, "run_times": {"this_calculation": ["PBEsol single point, 5 runs (16 atoms): from 20 s (36 k-points, light settings) to 82 s (24 k-points, spin-polarised) on 4 vCPUs (Intel Xeon), summing to 3.0 min.", "PBEsol relaxation (16 atoms, 54 k-points, 6 steps): 20 s on 16 vCPUs (AMD EPYC).", "PBEsol single point with band energies (16 atoms, 54 k-points, bands at 85 k-points): 20 s on 16 vCPUs (Intel Xeon).", "PBEsol single point with band energies, 2 runs (16 atoms, 54 k-points): 34 s (bands at 39 k-points) and 37 s (bands at 36 k-points) on 4 vCPUs (Intel Xeon).", "Together these used 27 vCPU-minutes."]}}